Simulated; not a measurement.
{"formula": "CeInSiS4", "space_group": "P-1", "property": "relaxed structure and formation energy", "method": {"name": "r²SCAN+rVV10", "program": "dft", "known_error": "On compounds with a large volume per atom in our tests, it missed measured formation enthalpies by 0.06 eV per atom and volumes by 1.7% on average. Its competing phases and elements may have used any of our builds. Put on one zero, their energies agreed within 0.13 meV per atom in nine of ten, but about one magnetic run in fifty ended in another state."}, "notes": ["A learned potential took the relaxation's first steps, and DFT finished it. No distortion of lower symmetry was looked for, except any that an order of spins or orbitals brings, so the crystal may be unstable against one.", "The hull is built from a list of measured and predicted phases of these elements, in the same method. Most of those were relaxed by a learned potential and then loosely by DFT, which in a few left the potential's cell as it was.", "A label such as S1 counts that element's sites, in the structure's order.", "The formation energy is relative to fcc Ce, fcc In, diamond Si and orthorhombic S₈.", "Our list of phases has no other structure of this formula, so none was compared.", "r²SCAN leaves the 4f electron of trivalent Ce at the Fermi level, which can make an insulator a metal. A partly filled 4f shell has several states in r²SCAN, and a calculation can end in one that is up to 0.1 eV per atom above the lowest.", "Its gap is called direct or indirect in the zone of the magnetic cell, which is twice as large as the crystal's primitive cell and folds its bands.", "r²SCAN+rVV10 can choose the wrong magnetic order, or give one to a crystal that really has none.", "The moment on Ce is the spin alone, without the orbital moment, which opposes the spin and is usually larger."], "caution": "Some of these results are doubtful; see the notes after them.", "structure": {"cell": {"a": 6.535, "b": 6.541, "c": 8.531, "alpha": 89.21, "beta": 72.13, "gamma": 87.65}, "sites": [["Ce", "2i", 0.2369, 0.2318, 0.445], ["In", "2i", 0.2651, 0.257, 0.9286], ["Si", "2i", 0.212, 0.7503, 0.6902], ["S", "2i", 0.0071, 0.499, 0.7233], ["S", "2i", 0.0067, 0.9932, 0.263], ["S", "2i", 0.3958, 0.7646, 0.4351], ["S", "2i", 0.4062, 0.7365, 0.8458]], "relaxed_in": "r²SCAN+rVV10", "before_relaxation": {"source": "a calculated one from the Alexandria database", "space_group": "P2_1/m", "cell": {"a": 6.608, "b": 6.559, "c": 8.738, "beta": 106.85}, "sites": [["Ce", "2e", 0.2367, 0.25, 0.0569], ["In", "2e", 0.2589, 0.25, 0.5764], ["Si", "2e", 0.7808, 0.25, 0.1816], ["S", "2e", 0.5891, 0.25, 0.3374], ["S", "2e", 0.5996, 0.25, 0.9342], ["S", "4f", 0.0085, 0.004, 0.7802]]}}, "values": {"formation_energy_eV_per_atom": -1.298, "energy_above_hull_meV_per_atom": 41, "cohesive_energy_eV_per_atom": 4.74, "band_gap_eV": 0.99, "gap_is_direct": true, "least_direct_gap_eV": 0.99, "density_g_per_cm3": 3.94, "volume_Å3_per_atom": 24.77, "magnetic_order": "antiferromagnetic", "kind_of_order_is_decided_in_this_method": true, "net_moment_μB_per_formula_unit": 0.0, "dimensions_of_bonding": 3, "is_polar": false, "nearest_neighbours_Å": {"Si–S": 2.1, "Ce–S": 2.85, "In–S": 3.15}, "neighbours": {"Ce": "8 S (7 at 2.85 to 3.18 and 1 at 3.67 Å) and 2 Si at 3.43 and 3.46 Å [1 more S at 3.94 Å]", "In": "8 S at 3.15 to 3.51 Å [1 more S at 4.21 Å]", "Si": "4 S (1 at 2.10, 2 at 2.12 and 1 at 2.14 Å) [SiS₄ tetrahedron, angles 103 to 113°]", "S1 and S2": "1 Si at 2.12 Å, 2 Ce at 2.93 to 2.97 Å and 2 In at 3.15 to 3.34 Å", "S3": "1 Si at 2.14 Å, 3 Ce (1 at 2.89, 1 at 3.18 and 1 at 3.67 Å) and 1 In at 3.21 Å", "S4": "1 Si at 2.10 Å, 1 Ce at 2.85 Å and 3 In (1 at 3.30, 1 at 3.31 and 1 at 3.51 Å)"}, "shortest_distances_of_other_pairs_Å": {"In–Si": 3.75}, "lowest_mixture_of_other_formulas": [{"formula": "Ce4Si3S12", "space_group": "R3c", "share_of_atoms": 0.679, "formation_energy_eV_per_atom": -1.676, "structure_is_from": "the Materials Project"}, {"formula": "InS", "space_group": "Pnnm", "share_of_atoms": 0.286, "formation_energy_eV_per_atom": -0.706, "structure_is_from": "the Materials Project"}, {"formula": "Si", "share_of_atoms": 0.036}], "energy_above_that_mixture_meV_per_atom": 41}, "notes_on_the_results": {"notes": ["The crystal's relaxation began in space group P2_1/m with 14 atoms in the primitive cell, and didn't keep that symmetry.", "Through its 8 S, Ce shares faces with 2 In, edges with 4 Ce, 2 In and 4 Si, and corners with 2 Ce and 4 In. Through its 8 S, In shares faces with 2 Ce, edges with 2 Ce, 4 In and 3 Si, and corners with 4 Ce, 2 In and 2 Si. Through its 4 S, Si shares edges with 4 Ce and 3 In, and corners with 2 In.", "Beside the open 4f shell of trivalent Ce, the gap in r²SCAN+rVV10 usually opens at the 4f levels, and one of this size was typically a third of HSE06's in our tests."]}, "run_times": {"relaxation_and_ground_state": ["The learned potential PET-MAD, first guess at the structure, which DFT may not use (14 atoms): 12 s on 4 vCPUs (AMD EPYC).", "r²SCAN+rVV10 single point (14 atoms, 30 k-points, spin-polarised): 3.5 min on 4 vCPUs (Intel Xeon).", "r²SCAN+rVV10 single point, 13 runs (spin-polarised): from 35 s (14 atoms, 72 k-points, light settings) to 5.0 min (28 atoms, 36 k-points, light settings) on 16 vCPUs (Intel Xeon), summing to 27 min.", "r²SCAN+rVV10 relaxation, with its SCF unconverged (14 atoms, 60 k-points, spin-polarised): 2.6 min on 16 vCPUs (Intel Xeon).", "r²SCAN+rVV10 relaxation, 3 runs (14 atoms, spin-polarised): from 3.3 min (120 k-points, 6 steps) to 15 min (60 k-points, 10 steps) on 16 vCPUs (Intel Xeon), summing to 22 min.", "r²SCAN+rVV10 single point (14 atoms, 60 k-points, light settings): 25 s on 4 vCPUs (Intel Xeon).", "r²SCAN+rVV10 single point, 2 runs (28 atoms, 36 k-points, spin-polarised, light settings): 47 to 55 s each on 16 vCPUs (Intel Xeon).", "r²SCAN+rVV10 relaxation (28 atoms, 60 k-points, spin-polarised, 11 steps): 6.7 min on 16 vCPUs (Intel Xeon).", "r²SCAN+rVV10 single point with band energies, 2 runs (28 atoms, 60 k-points, spin-polarised): 3.0 min (bands at 139 k-points) and 3.2 min (bands at 60 k-points) on 16 vCPUs (Intel Xeon).", "Together these used 18 vCPU-hours."]}}